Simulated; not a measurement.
{"material": "amorphous Ga₀.₉Hf₀.₁O₁.₅₅ on Ge₇Sn", "family": "amorphous insulators on silicon, germanium and other cubic channels", "design": {"channel": "Ge7Sn", "host": "Ga", "guest": "Hf", "share": 0.1, "nitrogen": 0}, "what": "one periodic stack of amorphous Ga₀.₉Hf₀.₁O₁.₅₅ and Ge₇Sn(001), with two interfaces", "formula": "Ga54Hf6Sn12Ge76O109", "method": "A stack is periodic, with two abrupt interfaces on Ge₇Sn(001), and has no native oxide, interlayer, hydrogen or fixed charge. The insulator has just enough extra anions to take the electrons of the faces' cut bonds. The channel is an unstrained, ordered cell of eight atoms, and not a random alloy. The insulator was melted and quenched between the faces by the learned potential PET-MAD, with every mass set to 25 u, under restraints that keep the channel whole, its back bonds free of anions, the anions apart and the film unpolarised. Then r²SCAN relaxed it for up to about eight steps at one k-point, with the channel's inner planes held, and lined up the two sides by the potentials at their atoms. The insulator's edges are medians over 6 cells of the glass alone, which PET-MAD quenched and r²SCAN relaxed. They are from PBE0 with 1/ε∞ of exact exchange, in one snapshot of PET-MAD's zero-point and 300 K vibrations. The channel's edges are HSE06's at r²SCAN's lattice, with the valence edge raised as spin–orbit coupling raises r²SCAN's. The code is our DFT code, but for the channel's lattice and spin–orbit shift and the glass's ε∞, which are VASP's.", "check_against_measurements": {"summary": "This method failed its check, against internal photoemission from one group on 12 channels and photoemission from seven groups on silicon. Between channels, a change in the insulator's conduction edge over the channel's valence edge was 0.68 eV off (root mean square), where 0.5 was allowed and predicting no change gives 0.70. A change of insulator was 0.69 eV off for electrons, against 0.64, and 0.87 for holes, against 0.92. Without silica, both were about twice as far off as predicting no change. Against internal photoemission, the conduction edges of insulators other than silica lay 0.5 eV too low on silicon, on average, and 0.5 eV too high on germanium. Barriers for holes were 0.7 eV too high on average, and Al₂O₃'s and HfO₂'s on silicon 0.9 to 2.3 eV too high. Nine of the alloy channels weren't compared, SiGe among them. The channel's gap, which the barrier for electrons subtracts, is unchecked, as are the density, the permittivity and the bonds.", "properties": {}}, "caveats": ["The potential feels no long-range field, and it sets where the ions near the interface end up, and so the interface's dipole. Melting eight pairs again in r²SCAN moved their mean barriers by up to 0.7 eV, and the standard errors leave that out.", "A stack has a gap if r²SCAN gives it over 0.3 eV at its one k-point. The others are averaged in, and the mean is unsound if they are the majority.", "By our own rule, a cell is partly crystallised if its cations' strongest Bragg peak is over half a perfect crystal's. Glassy ones have 0.15 to 0.4 of it, and some lie between.", "The hybrid's gaps of these glasses can miss those of real films by about 2 eV either way. Silica's is 9.9 eV against a measured 8.9 (Afanas'ev and Stesmans, 2000)."], "caution": "Some of these results are doubtful; see the notes after them.", "this_stack": {"electron_barrier_ev": 0.799, "hole_barrier_ev": 4.054, "r2scan_gap_at_one_k_point_ev": 0.344}, "mean_of_all_stacks": {"electron_barrier_ev": 0.697, "hole_barrier_ev": 4.155, "percent_with_a_gap": 60.0}, "partly_crystallised": false, "strongest_bragg_peak_of_the_cations": 0.205, "mean_atom_of_the_channel_faces": {"bonds_to_insulator_anions": 2.062, "bonds_to_insulator_cations": 0.062, "bonds_along_the_face": 0.0, "share_with_under_four_bonds": 0.0}, "largest_force_left_ev_angstrom": 0.098, "quench_ps": 15.0, "structure_from_learned_potential": {"lattice_angstrom": [[11.592, 0.0, 0.0], [0.0, 11.592, 0.0], [0.0, 0.0, 33.241]], "sites_fractional": [["Ge", 0.0461, 0.0227, 0.4424], ["Ge", 0.2498, 0.2271, 0.4468], ["Ge", 0.0451, 0.5221, 0.4404], ["Ge", 0.2418, 0.731, 0.4412], ["Ge", 0.5421, 0.0192, 0.4321], ["Ge", 0.7199, 0.2445, 0.4416], ["Ge", 0.5311, 0.5294, 0.4662], ["Ge", 0.7306, 0.7233, 0.4422], ["Ge", 0.1416, 0.3703, 0.3988], ["Sn", 0.3816, 0.1277, 0.3925], ["Ge", 0.136, 0.8734, 0.3958], ["Sn", 0.3997, 0.6061, 0.4016], ["Ge", 0.6134, 0.3904, 0.3964], ["Sn", 0.8805, 0.1284, 0.3998], ["Ge", 0.637, 0.8664, 0.3933], ["Sn", 0.8862, 0.6245, 0.396], ["Ge", 0.0073, 0.2574, 0.3522], ["Ge", 0.2489, 0.9958, 0.3494], ["Ge", 0.0072, 0.7596, 0.3502], ["Ge", 0.255, 0.4956, 0.3522], ["Ge", 0.5094, 0.2611, 0.3487], ["Ge", 0.7552, 0.9977, 0.3506], ["Ge", 0.5039, 0.7511, 0.3511], ["Ge", 0.7492, 0.4964, 0.3509], ["Ge", 0.125, 0.125, 0.3066], ["Ge", 0.375, 0.375, 0.3066], ["Ge", 0.125, 0.625, 0.3066], ["Ge", 0.375, 0.875, 0.3066], ["Ge", 0.625, 0.125, 0.3066], ["Ge", 0.875, 0.375, 0.3066], ["Ge", 0.625, 0.625, 0.3066], ["Ge", 0.875, 0.875, 0.3066], ["Ge", 0.0041, 0.9959, 0.2644], ["Ge", 0.2459, 0.2541, 0.2644], ["Ge", 0.0041, 0.4959, 0.2644], ["Ge", 0.2459, 0.7541, 0.2644], ["Ge", 0.5041, 0.9959, 0.2644], ["Ge", 0.7459, 0.2541, 0.2644], ["Ge", 0.5041, 0.4959, 0.2644], ["Ge", 0.7459, 0.7541, 0.2644], ["Ge", 0.125, 0.375, 0.2194], ["Sn", 0.375, 0.125, 0.2194], ["Ge", 0.125, 0.875, 0.2194], ["Sn", 0.375, 0.625, 0.2194], ["Ge", 0.625, 0.375, 0.2194], ["Sn", 0.875, 0.125, 0.2194], ["Ge", 0.625, 0.875, 0.2194], ["Sn", 0.875, 0.625, 0.2194], ["Ge", 0.0041, 0.2541, 0.1744], ["Ge", 0.2459, 0.9959, 0.1744], ["Ge", 0.0041, 0.7541, 0.1744], ["Ge", 0.2459, 0.4959, 0.1744], ["Ge", 0.5041, 0.2541, 0.1744], ["Ge", 0.7459, 0.9959, 0.1744], ["Ge", 0.5041, 0.7541, 0.1744], ["Ge", 0.7459, 0.4959, 0.1744], ["Ge", 0.125, 0.125, 0.1322], ["Ge", 0.375, 0.375, 0.1322], ["Ge", 0.125, 0.625, 0.1322], ["Ge", 0.375, 0.875, 0.1322], ["Ge", 0.625, 0.125, 0.1322], ["Ge", 0.875, 0.375, 0.1322], ["Ge", 0.625, 0.625, 0.1322], ["Ge", 0.875, 0.875, 0.1322], ["Ge", 0.9999, 0.9934, 0.088], ["Ge", 0.257, 0.2481, 0.0896], ["Ge", 0.0057, 0.496, 0.0899], ["Ge", 0.2555, 0.7483, 0.0869], ["Ge", 0.508, 0.9916, 0.0887], ["Ge", 0.7538, 0.2504, 0.0914], ["Ge", 0.5007, 0.5048, 0.0911], ["Ge", 0.7529, 0.7518, 0.0891], ["Ge", 0.1337, 0.3752, 0.0483], ["Sn", 0.3986, 0.1335, 0.0424], ["Ge", 0.1271, 0.8688, 0.0452], ["Sn", 0.3915, 0.6245, 0.0362], ["Ge", 0.6433, 0.3931, 0.0554], ["Sn", 0.8656, 0.1205, 0.0411], ["Ge", 0.6305, 0.8674, 0.0435], ["Sn", 0.8997, 0.6411, 0.0434], ["Ge", 0.0393, 0.226, 0.0074], ["Ge", 0.2413, 0.0093, 0.0079], ["Ge", 0.0499, 0.729, 0.9924], ["Ge", 0.2397, 0.4973, 0.9985], ["Ge", 0.5342, 0.2893, 0.0084], ["Ge", 0.7347, 0.9893, 0.9939], ["Ge", 0.5607, 0.7214, 0.991], ["Ge", 0.7566, 0.5094, 0.006], ["Ga", 0.4522, 0.5589, 0.5529], ["Ga", 0.4783, 0.6892, 0.8015], ["Ga", 0.5036, 0.2641, 0.7947], ["O", 0.8111, 0.1479, 0.8269], ["O", 0.68, 0.4522, 0.888], ["Hf", 0.0169, 0.1464, 0.9033], ["Ga", 0.9461, 0.1147, 0.614], ["O", 0.204, 0.4443, 0.778], ["O", 0.7477, 0.9587, 0.779], ["O", 0.8848, 0.8696, 0.7163], ["O", 0.6332, 0.7069, 0.8155], ["O", 0.6132, 0.3378, 0.8247], ["O", 0.844, 0.6521, 0.6018], ["Ga", 0.3078, 0.8129, 0.5351], ["Ga", 0.6821, 0.6483, 0.6027], ["O", 0.7889, 0.6733, 0.8859], ["Ga", 0.7346, 0.5693, 0.9205], ["Ga", 0.5985, 0.1784, 0.9324], ["Hf", 0.7793, 0.319, 0.847], ["Ga", 0.8923, 0.4458, 0.7721], ["Ga", 0.2971, 0.5518, 0.6849], ["O", 0.4263, 0.9539, 0.8975], ["O", 0.2494, 0.6426, 0.8058], ["Ga", 0.2033, 0.82, 0.7277], ["O", 0.0211, 0.8377, 0.6356], ["O", 0.7754, 0.2899, 0.49], ["Ga", 0.6941, 0.809, 0.778], ["O", 0.7605, 0.442, 0.6369], ["O", 0.1406, 0.6275, 0.4609], ["O", 0.9885, 0.4911, 0.6448], ["Ga", 0.3773, 0.779, 0.6515], ["O", 0.8897, 0.8749, 0.5565], ["O", 0.1441, 0.1254, 0.4639], ["Ga", 0.5526, 0.6548, 0.7054], ["Ga", 0.2578, 0.7367, 0.8517], ["O", 0.1931, 0.1596, 0.9003], ["Hf", 0.4595, 0.9674, 0.836], ["O", 0.3338, 0.4149, 0.712], ["O", 0.6598, 0.0028, 0.5402], ["Ga", 0.9595, 0.1651, 0.8014], ["O", 0.9311, 0.071, 0.6662], ["O", 0.0868, 0.3606, 0.7069], ["O", 0.5947, 0.5052, 0.7111], ["O", 0.9921, 0.5608, 0.7628], ["Ga", 0.5653, 0.9111, 0.9178], ["Hf", 0.2257, 0.2095, 0.8391], ["Ga", 0.9389, 0.7125, 0.7484], ["O", 0.3116, 0.2652, 0.4932], ["O", 0.4649, 0.3852, 0.6462], ["Ga", 0.944, 0.9044, 0.9325], ["O", 0.2904, 0.9489, 0.9634], ["O", 0.3387, 0.8578, 0.6965], ["O", 0.7864, 0.8715, 0.6408], ["O", 0.254, 0.5932, 0.8784], ["O", 0.6465, 0.6996, 0.6541], ["Ga", 0.1497, 0.9052, 0.6089], ["O", 0.1522, 0.6173, 0.9847], ["Ga", 0.6202, 0.0491, 0.7607], ["Ga", 0.9906, 0.934, 0.6791], ["Ga", 0.7491, 0.0572, 0.867], ["O", 0.4257, 0.6374, 0.6686], ["Ga", 0.7098, 0.2843, 0.7189], ["O", 0.8791, 0.0185, 0.897], ["O", 0.0508, 0.0298, 0.5849], ["O", 0.9675, 0.2736, 0.6232], ["Ga", 0.3323, 0.3855, 0.6144], ["O", 0.8381, 0.7338, 0.791], ["O", 0.6247, 0.1303, 0.4584], ["O", 0.9039, 0.2948, 0.8895], ["O", 0.8012, 0.4886, 0.8174], ["Ga", 0.8734, 0.3953, 0.5064], ["O", 0.8261, 0.1593, 0.5806], ["Ga", 0.2081, 0.3209, 0.7388], ["O", 0.6888, 0.1945, 0.8884], ["Ga", 0.3968, 0.3516, 0.9333], ["O", 0.5356, 0.9056, 0.7815], ["Ga", 0.4898, 0.3918, 0.7038], ["Ga", 0.2109, 0.6398, 0.5972], ["O", 0.0245, 0.5087, 0.9209], ["O", 0.1263, 0.9499, 0.7058], ["O", 0.6272, 0.9536, 0.8667], ["O", 0.7482, 0.14, 0.7384], ["O", 0.0018, 0.259, 0.956], ["O", 0.8657, 0.6483, 0.6999], ["Ga", 0.8937, 0.8035, 0.6049], ["O", 0.9937, 0.067, 0.7607], ["O", 0.6647, 0.3009, 0.585], ["O", 0.2806, 0.8139, 0.4828], ["O", 0.3413, 0.675, 0.5658], ["O", 0.3181, 0.0638, 0.8444], ["Ga", 0.1685, 0.4859, 0.9055], ["O", 0.1577, 0.136, 0.9978], ["O", 0.8812, 0.427, 0.5608], ["O", 0.5384, 0.0238, 0.7125], ["Ga", 0.8555, 0.4996, 0.678], ["O", 0.6254, 0.05, 0.6192], ["O", 0.2091, 0.6483, 0.7143], ["Hf", 0.2988, 0.4777, 0.8295], ["O", 0.5569, 0.7731, 0.9418], ["O", 0.2483, 0.5153, 0.6319], ["Ga", 0.7683, 0.7699, 0.6849], ["Ga", 0.2731, 0.1492, 0.657], ["Ga", 0.7435, 0.8686, 0.532], ["O", 0.4849, 0.9499, 0.4749], ["O", 0.6353, 0.0212, 0.9513], ["O", 0.4511, 0.7158, 0.748], ["O", 0.5339, 0.1111, 0.8031], ["O", 0.0118, 0.7661, 0.9437], ["O", 0.9901, 0.9616, 0.4867], ["O", 0.6625, 0.7887, 0.5742], ["Ga", 0.0754, 0.3526, 0.6535], ["O", 0.8364, 0.8946, 0.9734], ["Ga", 0.4041, 0.0047, 0.6061], ["O", 0.5413, 0.398, 0.4937], ["Ga", 0.6073, 0.4008, 0.6225], ["Ga", 0.1784, 0.0607, 0.7453], ["O", 0.0556, 0.1444, 0.8441], ["O", 0.3633, 0.3073, 0.8142], ["Hf", 0.2523, 0.9904, 0.9065], ["O", 0.0858, 0.7618, 0.7606], ["Ga", 0.6655, 0.1419, 0.5722], ["O", 0.4179, 0.425, 0.8855], ["Ga", 0.5646, 0.1167, 0.6671], ["O", 0.765, 0.7959, 0.4863], ["O", 0.0772, 0.6189, 0.5727], ["O", 0.2356, 0.7718, 0.6278], ["Ga", 0.4423, 0.3025, 0.52], ["Ga", 0.5073, 0.0236, 0.5207], ["O", 0.994, 0.4644, 0.4864], ["O", 0.2529, 0.4241, 0.9498], ["O", 0.9148, 0.3157, 0.8011], ["O", 0.4054, 0.795, 0.8358], ["O", 0.3996, 0.9443, 0.5544], ["O", 0.6649, 0.6054, 0.9743], ["O", 0.4614, 0.3993, 0.9816], ["O", 0.5082, 0.1692, 0.5443], ["Ga", 0.9583, 0.5401, 0.5915], ["O", 0.4822, 0.8796, 0.63], ["O", 0.6595, 0.7704, 0.7252], ["Ga", 0.855, 0.015, 0.7424], ["O", 0.2541, 0.0126, 0.6276], ["O", 0.3892, 0.4086, 0.5629], ["O", 0.8105, 0.4607, 0.9571], ["O", 0.5532, 0.2889, 0.7421], ["O", 0.0711, 0.0024, 0.9313], ["O", 0.1614, 0.8594, 0.5552], ["O", 0.4656, 0.5389, 0.8203], ["O", 0.6732, 0.5861, 0.459], ["O", 0.4259, 0.1376, 0.6384], ["O", 0.2181, 0.2838, 0.6318], ["O", 0.8224, 0.4001, 0.7228], ["O", 0.444, 0.2022, 0.93], ["Ga", 0.8248, 0.319, 0.5984], ["Ga", 0.7754, 0.6401, 0.8323], ["Ga", 0.4312, 0.891, 0.7393], ["O", 0.6398, 0.2576, 0.6704], ["Ga", 0.1507, 0.5965, 0.7638], ["Ga", 0.6388, 0.8887, 0.6175], ["O", 0.2829, 0.9398, 0.7637], ["O", 0.4773, 0.621, 0.5046], ["O", 0.578, 0.5383, 0.5888], ["O", 0.1951, 0.8561, 0.8775], ["Ga", 0.03, 0.9431, 0.5374], ["O", 0.1919, 0.3729, 0.8638], ["Ga", 0.5488, 0.4507, 0.8574], ["O", 0.2515, 0.1692, 0.7101], ["O", 0.6524, 0.2399, 0.9795], ["O", 0.1751, 0.1973, 0.7791], ["Ga", 0.9359, 0.3901, 0.9322]]}, "structure_after_r2scan": {"lattice_angstrom": [[11.592, 0.0, 0.0], [0.0, 11.592, 0.0], [0.0, 0.0, 33.241]], "sites_fractional": [["Ge", 0.0251, 0.0285, 0.4413], ["Ge", 0.2332, 0.2319, 0.4395], ["Ge", 0.0254, 0.5176, 0.4382], ["Ge", 0.215, 0.7362, 0.4382], ["Ge", 0.5275, 0.022, 0.4289], ["Ge", 0.699, 0.2535, 0.4368], ["Ge", 0.5007, 0.5764, 0.4704], ["Ge", 0.714, 0.7321, 0.4397], ["Ge", 0.1273, 0.3737, 0.396], ["Sn", 0.3727, 0.131, 0.3895], ["Ge", 0.1162, 0.8785, 0.3942], ["Sn", 0.3822, 0.6203, 0.4017], ["Ge", 0.591, 0.3998, 0.3937], ["Sn", 0.8667, 0.1375, 0.3984], ["Ge", 0.6256, 0.87, 0.3911], ["Sn", 0.8703, 0.6261, 0.396], ["Ge", 0.0026, 0.2552, 0.35], ["Ge", 0.243, 0.9925, 0.3485], ["Ge", 0.9993, 0.7548, 0.3492], ["Ge", 0.2516, 0.4948, 0.3515], ["Ge", 0.5076, 0.2593, 0.3466], ["Ge", 0.7517, 0.9969, 0.3496], ["Ge", 0.4993, 0.7502, 0.3493], ["Ge", 0.7417, 0.4913, 0.3499], ["Ge", 0.125, 0.125, 0.3066], ["Ge", 0.375, 0.375, 0.3066], ["Ge", 0.125, 0.625, 0.3066], ["Ge", 0.375, 0.875, 0.3066], ["Ge", 0.625, 0.125, 0.3066], ["Ge", 0.875, 0.375, 0.3066], ["Ge", 0.625, 0.625, 0.3066], ["Ge", 0.875, 0.875, 0.3066], ["Ge", 0.0041, 0.9959, 0.2644], ["Ge", 0.2459, 0.2541, 0.2644], ["Ge", 0.0041, 0.4959, 0.2644], ["Ge", 0.2459, 0.7541, 0.2644], ["Ge", 0.5041, 0.9959, 0.2644], ["Ge", 0.7459, 0.2541, 0.2644], ["Ge", 0.5041, 0.4959, 0.2644], ["Ge", 0.7459, 0.7541, 0.2644], ["Ge", 0.125, 0.375, 0.2194], ["Sn", 0.375, 0.125, 0.2194], ["Ge", 0.125, 0.875, 0.2194], ["Sn", 0.375, 0.625, 0.2194], ["Ge", 0.625, 0.375, 0.2194], ["Sn", 0.875, 0.125, 0.2194], ["Ge", 0.625, 0.875, 0.2194], ["Sn", 0.875, 0.625, 0.2194], ["Ge", 0.0041, 0.2541, 0.1744], ["Ge", 0.2459, 0.9959, 0.1744], ["Ge", 0.0041, 0.7541, 0.1744], ["Ge", 0.2459, 0.4959, 0.1744], ["Ge", 0.5041, 0.2541, 0.1744], ["Ge", 0.7459, 0.9959, 0.1744], ["Ge", 0.5041, 0.7541, 0.1744], ["Ge", 0.7459, 0.4959, 0.1744], ["Ge", 0.125, 0.125, 0.1322], ["Ge", 0.375, 0.375, 0.1322], ["Ge", 0.125, 0.625, 0.1322], ["Ge", 0.375, 0.875, 0.1322], ["Ge", 0.625, 0.125, 0.1322], ["Ge", 0.875, 0.375, 0.1322], ["Ge", 0.625, 0.625, 0.1322], ["Ge", 0.875, 0.875, 0.1322], ["Ge", 0.994, 0.9944, 0.0874], ["Ge", 0.2509, 0.2519, 0.0895], ["Ge", 0.0004, 0.4989, 0.0898], ["Ge", 0.2499, 0.7523, 0.087], ["Ge", 0.5026, 0.9945, 0.0892], ["Ge", 0.7503, 0.2522, 0.0905], ["Ge", 0.4967, 0.5074, 0.0913], ["Ge", 0.7496, 0.7544, 0.0884], ["Ge", 0.1223, 0.375, 0.0473], ["Sn", 0.3883, 0.1329, 0.0423], ["Ge", 0.1208, 0.8717, 0.0441], ["Sn", 0.3777, 0.6213, 0.0363], ["Ge", 0.6308, 0.3898, 0.0544], ["Sn", 0.8556, 0.1183, 0.0385], ["Ge", 0.6191, 0.8673, 0.0437], ["Sn", 0.8881, 0.6368, 0.0409], ["Ge", 0.0276, 0.2275, 0.0051], ["Ge", 0.2285, 0.0172, 0.0068], ["Ge", 0.0384, 0.7312, 0.9916], ["Ge", 0.2214, 0.5007, 0.998], ["Ge", 0.5158, 0.292, 0.0073], ["Ge", 0.7114, 0.9893, 0.9925], ["Ge", 0.54, 0.7244, 0.9919], ["Ge", 0.7359, 0.5103, 0.005], ["Ga", 0.4202, 0.553, 0.5481], ["Ga", 0.4409, 0.6912, 0.8013], ["Ga", 0.4657, 0.2648, 0.7936], ["O", 0.7726, 0.1418, 0.8255], ["O", 0.6441, 0.45, 0.8869], ["Hf", 0.9855, 0.1491, 0.902], ["Ga", 0.8911, 0.1017, 0.6193], ["O", 0.1636, 0.4479, 0.7774], ["O", 0.7139, 0.9591, 0.7679], ["O", 0.847, 0.8533, 0.7148], ["O", 0.5957, 0.7104, 0.8131], ["O", 0.5767, 0.3398, 0.8221], ["O", 0.7992, 0.6434, 0.5989], ["Ga", 0.2691, 0.8076, 0.5332], ["Ga", 0.6371, 0.6447, 0.6003], ["O", 0.7486, 0.671, 0.8844], ["Ga", 0.7007, 0.5661, 0.92], ["Ga", 0.565, 0.1757, 0.9313], ["Hf", 0.7415, 0.3153, 0.8462], ["Ga", 0.8514, 0.4445, 0.7711], ["Ga", 0.25, 0.5518, 0.6839], ["O", 0.3976, 0.955, 0.896], ["O", 0.208, 0.6451, 0.8062], ["Ga", 0.1643, 0.8195, 0.7278], ["O", 0.9803, 0.8215, 0.6335], ["O", 0.7446, 0.301, 0.4865], ["Ga", 0.6577, 0.8116, 0.7752], ["O", 0.7199, 0.435, 0.6353], ["O", 0.1218, 0.6243, 0.4571], ["O", 0.9472, 0.4803, 0.6433], ["Ga", 0.3355, 0.7755, 0.6509], ["O", 0.85, 0.8659, 0.5533], ["O", 0.1339, 0.1259, 0.4576], ["Ga", 0.5067, 0.654, 0.7061], ["Ga", 0.2229, 0.7398, 0.8523], ["O", 0.1607, 0.1626, 0.8976], ["Hf", 0.4289, 0.9699, 0.8355], ["O", 0.2851, 0.4133, 0.7099], ["O", 0.6173, 0.0028, 0.5386], ["Ga", 0.9176, 0.1594, 0.8001], ["O", 0.8758, 0.0488, 0.6726], ["O", 0.0409, 0.3559, 0.7075], ["O", 0.5496, 0.5037, 0.7074], ["O", 0.9504, 0.5597, 0.7598], ["Ga", 0.5346, 0.9094, 0.9177], ["Hf", 0.1908, 0.2108, 0.8377], ["Ga", 0.8971, 0.7123, 0.7466], ["O", 0.2906, 0.2815, 0.4851], ["O", 0.4203, 0.3797, 0.6454], ["Ga", 0.9211, 0.9063, 0.9328], ["O", 0.2689, 0.9521, 0.9617], ["O", 0.3002, 0.8561, 0.6956], ["O", 0.7492, 0.8664, 0.6385], ["O", 0.2229, 0.5959, 0.8783], ["O", 0.6, 0.7081, 0.6502], ["Ga", 0.1079, 0.8973, 0.6081], ["O", 0.1378, 0.6185, 0.9794], ["Ga", 0.5846, 0.051, 0.7579], ["Ga", 0.9523, 0.9101, 0.6781], ["Ga", 0.7186, 0.0541, 0.868], ["O", 0.3822, 0.6342, 0.6685], ["Ga", 0.6622, 0.2901, 0.7167], ["O", 0.8521, 0.0199, 0.8963], ["O", 0.9963, 0.0182, 0.5895], ["O", 0.9164, 0.2582, 0.629], ["Ga", 0.2873, 0.3835, 0.614], ["O", 0.7982, 0.7335, 0.7895], ["O", 0.6118, 0.1336, 0.4531], ["O", 0.8686, 0.2952, 0.888], ["O", 0.7632, 0.4887, 0.8162], ["Ga", 0.852, 0.3926, 0.5051], ["O", 0.7806, 0.1496, 0.5831], ["Ga", 0.1635, 0.3225, 0.7394], ["O", 0.6515, 0.1919, 0.8858], ["Ga", 0.3672, 0.3498, 0.9329], ["O", 0.4991, 0.9076, 0.7794], ["Ga", 0.4406, 0.3928, 0.7025], ["Ga", 0.1696, 0.6342, 0.5941], ["O", 0.9923, 0.5096, 0.9177], ["O", 0.0869, 0.9435, 0.7023], ["O", 0.5976, 0.95, 0.8655], ["O", 0.7061, 0.1474, 0.7344], ["O", 0.9785, 0.2614, 0.954], ["O", 0.8232, 0.6412, 0.6963], ["Ga", 0.8518, 0.7946, 0.6019], ["O", 0.9549, 0.0695, 0.7567], ["O", 0.6227, 0.2963, 0.5833], ["O", 0.2461, 0.8197, 0.4807], ["O", 0.292, 0.6617, 0.5595], ["O", 0.2883, 0.0675, 0.8423], ["Ga", 0.1396, 0.4886, 0.9066], ["O", 0.1459, 0.1415, 0.9918], ["O", 0.8529, 0.4128, 0.5605], ["O", 0.496, 0.0248, 0.7106], ["Ga", 0.8142, 0.4931, 0.6766], ["O", 0.5808, 0.0418, 0.6185], ["O", 0.1662, 0.649, 0.7139], ["Hf", 0.2615, 0.4807, 0.8291], ["O", 0.5222, 0.7727, 0.9424], ["O", 0.2045, 0.5141, 0.6308], ["Ga", 0.7275, 0.7637, 0.6829], ["Ga", 0.2286, 0.1441, 0.6541], ["Ga", 0.7, 0.8676, 0.5303], ["O", 0.4576, 0.9569, 0.4703], ["O", 0.6058, 0.0206, 0.9503], ["O", 0.4089, 0.7161, 0.7479], ["O", 0.4996, 0.1124, 0.8006], ["O", 0.9949, 0.7711, 0.9435], ["O", 0.965, 0.9839, 0.4875], ["O", 0.6248, 0.7871, 0.5724], ["Ga", 0.0314, 0.3429, 0.6543], ["O", 0.8031, 0.8911, 0.9687], ["Ga", 0.3619, 0.9998, 0.6035], ["O", 0.4798, 0.4478, 0.5041], ["Ga", 0.5647, 0.3935, 0.6222], ["Ga", 0.1313, 0.0614, 0.743], ["O", 0.0197, 0.1476, 0.8417], ["O", 0.3251, 0.3105, 0.8115], ["Hf", 0.2233, 0.9953, 0.9064], ["O", 0.0443, 0.7615, 0.7599], ["Ga", 0.6203, 0.1365, 0.5719], ["O", 0.3823, 0.422, 0.884], ["Ga", 0.5199, 0.1155, 0.665], ["O", 0.7305, 0.8259, 0.4805], ["O", 0.0303, 0.6202, 0.5726], ["O", 0.1981, 0.7663, 0.6248], ["Ga", 0.4046, 0.3105, 0.5199], ["Ga", 0.466, 0.023, 0.5178], ["O", 0.9745, 0.4567, 0.4845], ["O", 0.226, 0.4237, 0.9492], ["O", 0.8694, 0.3104, 0.7982], ["O", 0.368, 0.7992, 0.8338], ["O", 0.3584, 0.9441, 0.5511], ["O", 0.6424, 0.6082, 0.9743], ["O", 0.4361, 0.3976, 0.9803], ["O", 0.4692, 0.1715, 0.5401], ["Ga", 0.9166, 0.5337, 0.5913], ["O", 0.4363, 0.8727, 0.6261], ["O", 0.619, 0.7639, 0.7232], ["Ga", 0.8191, 0.0273, 0.7306], ["O", 0.2113, 0.0089, 0.624], ["O", 0.3428, 0.4047, 0.5632], ["O", 0.7812, 0.4595, 0.9552], ["O", 0.5073, 0.2912, 0.7398], ["O", 0.0441, 0.0074, 0.9305], ["O", 0.1217, 0.8607, 0.5536], ["O", 0.4286, 0.5406, 0.8195], ["O", 0.6514, 0.6, 0.4597], ["O", 0.3821, 0.134, 0.6356], ["O", 0.1715, 0.2804, 0.6299], ["O", 0.7777, 0.4006, 0.7217], ["O", 0.4109, 0.1999, 0.9269], ["Ga", 0.7829, 0.3113, 0.5984], ["Ga", 0.7355, 0.6402, 0.831], ["Ga", 0.3894, 0.8952, 0.7388], ["O", 0.5977, 0.2551, 0.6673], ["Ga", 0.1078, 0.5997, 0.7645], ["Ga", 0.5957, 0.8779, 0.6182], ["O", 0.2385, 0.9413, 0.7614], ["O", 0.4703, 0.6662, 0.5124], ["O", 0.5355, 0.5317, 0.5891], ["O", 0.1648, 0.8632, 0.8764], ["Ga", 0.988, 0.9423, 0.5378], ["O", 0.1563, 0.3758, 0.8626], ["Ga", 0.5128, 0.4499, 0.8564], ["O", 0.2017, 0.165, 0.7065], ["O", 0.6277, 0.2439, 0.9752], ["O", 0.1404, 0.1979, 0.7772], ["Ga", 0.9066, 0.3898, 0.9307]]}, "definitions": "The barrier for holes is the channel's valence edge less the insulator's, and that for electrons is the insulator's conduction edge less the channel's. By our own rule, the glass's valence edge passes over one filled level for every 20 anions, which in oxides usually puts it 0.2 to 0.7 eV under the highest, and with nitrogen can put it further. Its conduction edge passes over up to as many empty levels that are spread over fewer than ten atoms.", "notes_on_the_results": {"caveats": ["The channel has next to no gap in this calculation, and any that the real one has would lower the barrier for electrons."]}, "run_times": ["r²SCAN and HSE06 on the channel's crystal in our DFT code (8 atoms): 55 s on 16 vCPUs (Intel Xeon).", "melt, quench and vibrations of the glass with PET-MAD, 6 runs (120 atoms): 2,593 to 2,874 s each on 4 vCPUs (AMD EPYC).", "r²SCAN relaxation of the glass in our DFT code, 6 runs (120 atoms): 208 to 909 s each on 16 vCPUs (AMD EPYC, Intel Xeon).", "levels of the glass in our DFT code, once with HSE06 and twice with dielectric-dependent PBE0, 6 runs (120 atoms): 415 to 1,217 s each on 16 vCPUs (AMD EPYC, Intel Xeon).", "melt and quench of the insulator on the channel with PET-MAD, 10 runs (257 atoms): 720 to 2,070 s each on 16 vCPUs (AMD EPYC, Intel Xeon).", "r²SCAN relaxation of the stack in our DFT code, 10 runs (257 atoms): 458 to 1,048 s each on 16 vCPUs (AMD EPYC, Intel Xeon)."]}